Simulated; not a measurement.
{"formula": "ZrPt4", "space_group": "Imma", "property": "relaxed structure and formation energy", "method": {"name": "r²SCAN", "program": "our DFT code", "known_error": "On alloys and other crystals with few anions or none in our tests, it missed measured formation enthalpies by 0.05 eV per atom and volumes by 1.5% on average. Its competing phases and elements may have used any of our builds. Put on one zero, their energies agreed within 0.13 meV per atom in nine of ten, but about one magnetic run in fifty ended in another state."}, "notes": ["A learned potential took the relaxation's first steps, and DFT finished it. No distortion of lower symmetry was looked for, except any that an order of spins or orbitals brings, so the crystal may be unstable against one.", "The values with spin–orbit coupling rest on a further run, with no atom moved. All the others leave it out. In our tests on six compounds, our DFT code and VASP differed by 0.01 eV per atom on average in the coupling's effect on the formation energy.", "The hull is built from a list of measured and predicted phases of these elements, in the same method. Most of those were relaxed by a learned potential and then loosely by DFT, which in a few left the potential's cell as it was.", "In our tests the cohesive energies of 22 transition metals missed by 0.4 eV per atom on average, and a compound carries its elements' errors in proportion.", "The states at the Fermi level are averaged over about 0.1 eV.", "A label such as Pt1 counts that element's sites, in the structure's order.", "The formation energy is relative to ω-Zr (lower in r²SCAN than its usual form) and fcc Pt."], "caution": "Some of these results are doubtful; see the notes after them.", "structure": {"cell": {"a": 4.136, "b": 5.62, "c": 14.07}, "sites": [["Zr", "4e", 0, 0.25, 0.3909], ["Pt", "4a", 0, 0, 0], ["Pt", "4e", 0, 0.25, 0.5961], ["Pt", "8h", 0, 0.0086, 0.8084]], "relaxed_in": "r²SCAN", "before_relaxation": {"source": "a calculated one from the Alexandria database", "space_group": "Imma", "cell": {"a": 4.173, "b": 5.666, "c": 14.146}, "sites": [["Zr", "4e", 0, 0.25, 0.3908], ["Pt", "4a", 0, 0, 0], ["Pt", "4e", 0, 0.25, 0.5967], ["Pt", "8h", 0, 0.0088, 0.8082]]}}, "values": {"formation_energy_eV_per_atom": -0.859, "energy_above_hull_meV_per_atom": 53, "cohesive_energy_eV_per_atom": 6.54, "band_gap_eV": 0.0, "states_at_fermi_level_per_eV_per_atom": 0.57, "unenhanced_sommerfeld_coefficient_mJ_per_K2_per_mol_of_atoms": 1.34, "density_g_per_cm3": 17.7, "volume_Å3_per_atom": 16.35, "magnetic_order": "none", "formation_energy_with_spin_orbit_eV_per_atom": -0.831, "band_gap_with_spin_orbit_eV": 0.0, "states_at_fermi_level_with_spin_orbit_per_eV_per_atom": 0.56, "dimensions_of_bonding": 3, "is_polar": false, "nearest_neighbours_Å": {"Pt–Pt": 2.64, "Zr–Pt": 2.78}, "neighbours": {"Zr": "13 Pt at 2.78 to 3.16 Å", "Pt1": "8 Pt (2 at 2.70, 2 at 2.81 and 4 at 2.84 Å) and 4 Zr at 2.93 Å [cuboctahedron]", "Pt2": "10 Pt (4 at 2.81, 4 at 2.84 and 2 at 3.28 Å) and 3 Zr (2 at 2.82 and 1 at 2.89 Å)", "Pt3": "8 Pt (7 at 2.64 to 2.91 and 1 at 3.28 Å) and 3 Zr (2 at 2.78 and 1 at 3.16 Å)"}, "lowest_mixture_of_other_formulas": [{"formula": "ZrPt3", "space_group": "P6_3/mmc", "share_of_atoms": 0.64, "formation_energy_eV_per_atom": -1.119, "structure_is_from": "the Materials Project"}, {"formula": "ZrPt8", "space_group": "I4/mmm", "share_of_atoms": 0.36, "formation_energy_eV_per_atom": -0.544, "structure_is_from": "the Materials Project"}], "energy_above_that_mixture_meV_per_atom": 53}, "notes_on_the_results": {"notes": ["Another structure of this formula, one built by analogy with a form of HfPt₄, in space group P4/mmm, lies 35 meV per atom below the crystal. That structure has a formation energy of −0.893 eV per atom and 16.1 Å³ per atom, and is listed with 20 atoms in its primitive cell. On its own mesh of k-points, that structure's gap is zero in r²SCAN.", "No lower state came from starting with parallel spins."]}, "run_times": {"relaxation_and_ground_state": ["The learned potential PET-MAD, first guess at the structure, which DFT may not use (10 atoms): 11 s on 4 vCPUs (Intel Xeon).", "Our DFT code, r²SCAN single point, 5 runs (10 atoms): from 7 s (200 k-points, light settings) to 20 s (200 k-points, spin-polarised, light settings) on 4 vCPUs (Intel Xeon), summing to 76 s.", "Our DFT code, r²SCAN relaxation, 2 runs (10 atoms): 13 s (240 k-points, 5 steps) and 18 s (560 k-points, 3 steps) on 16 vCPUs (Intel Xeon).", "Our DFT code, r²SCAN single point with band energies (10 atoms, 320 k-points, bands at 233 k-points): 15 s on 16 vCPUs (Intel Xeon).", "Our DFT code, r²SCAN single point with density of states (10 atoms, 135 k-points, 1,080-point k-mesh for the density of states): 9 s on 16 vCPUs (AMD EPYC).", "Our DFT code, r²SCAN+SOC single point with density of states (10 atoms, 135 k-points, 1,080-point k-mesh for the density of states): 42 s on 16 vCPUs (Intel Xeon).", "Together these used 32 vCPU-minutes."]}}